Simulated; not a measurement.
{"formula": "Ba3Ti2O7", "space_group": "Fmm2", "property": "Raman spectrum", "method": {"name": "harmonic modes at Γ, from force constants, Born charges and Raman tensors by perturbation theory in r²SCAN, with Placzek's formula for a powder's areas at 532 nm and 300 K, off resonance", "program": "The DFT code, with our own scripts for the modes, their symmetries and their areas", "known_error": "In our tests on 40 insulators, half of 110 measured Raman lines were met within 1.4%, and nine in ten within 7%; the line of largest area was the one that is measured strongest in 8 of 10 crystals (whose spectra we took from memory), and no efficiency was set against a measured one."}, "notes": ["Strongest means of largest area. Widths aren't calculated, and a narrow line may stand taller.", "Only a few kinds of bond are examined in naming a mode's motion, so it may also stretch others.", "The remaining notes are on the crystal's structure and ground state.", "The gap in r²SCAN is typically 20 to 30% too narrow, by our tests."], "caution": "Some of these results are doubtful; see the notes after them.", "values": {"lines_allowed_by_symmetry": 33, "strongest_line_cm-1": 286, "strongest_line_percent_of_area": 21, "strongest_line_efficiency_1e-9_per_cm_per_sr": 680, "total_efficiency_1e-9_per_cm_per_sr": 3300, "lines": [{"frequency_cm-1": 79, "symmetry": "A2", "area_percent_of_strongest": "<1", "kinetic_energy_and_motion": "Ba 84%"}, {"frequency_cm-1": 79, "symmetry": "B2", "area_percent_of_strongest": "<1", "kinetic_energy_and_motion": "Ba 84%"}, {"frequency_cm-1": 97, "symmetry": "B1", "area_percent_of_strongest": "<1", "kinetic_energy_and_motion": "Ba 99%"}, {"frequency_cm-1": 97, "symmetry": "A1", "area_percent_of_strongest": "<1", "kinetic_energy_and_motion": "Ba 99%"}, {"frequency_cm-1": 128, "symmetry": "A1", "area_percent_of_strongest": 12, "kinetic_energy_and_motion": "Ba 91%"}, {"frequency_cm-1": 138, "symmetry": "B2", "area_percent_of_strongest": 6, "kinetic_energy_and_motion": "Ba 94%"}, {"frequency_cm-1": 162, "symmetry": "B1", "area_percent_of_strongest": 5, "kinetic_energy_and_motion": "O 60%, Ba 31%"}, {"frequency_cm-1": 166, "symmetry": "A1", "area_percent_of_strongest": 6, "kinetic_energy_and_motion": "O 47%, Ba 34%, Ti 19%"}, {"frequency_cm-1": 175, "symmetry": "A2", "area_percent_of_strongest": 3, "kinetic_energy_and_motion": "Ti 43%, O 41%, Ba 16%"}, {"frequency_cm-1": 176, "symmetry": "B2", "area_percent_of_strongest": 3, "kinetic_energy_and_motion": "O 43%, Ti 41%, Ba 16%"}, {"frequency_cm-1": 181, "symmetry": "B2", "area_percent_of_strongest": 8, "kinetic_energy_and_motion": "O 41%, Ba 34%, Ti 25%"}, {"frequency_cm-1": 213, "symmetry": "B1", "area_percent_of_strongest": 50, "kinetic_energy_and_motion": "Ti 71%, O 25%; stretches Ti–O"}, {"frequency_cm-1": 222, "symmetry": "A2", "area_percent_of_strongest": 4, "kinetic_energy_and_motion": "O 56%, Ti 44%; stretches Ti–O"}, {"frequency_cm-1": 230, "symmetry": "A1", "area_percent_of_strongest": 66, "kinetic_energy_and_motion": "Ti 58%, O 38%"}, {"frequency_cm-1": 254, "symmetry": "A1", "area_percent_of_strongest": 60, "kinetic_energy_and_motion": "O 54%, Ti 43%"}, {"frequency_cm-1": 254, "symmetry": "B2", "area_percent_of_strongest": 9, "kinetic_energy_and_motion": "O 62%, Ti 38%; stretches Ti–O"}, {"frequency_cm-1": 268, "symmetry": "B1", "area_percent_of_strongest": 16, "kinetic_energy_and_motion": "O 97%"}, {"frequency_cm-1": 280, "symmetry": "A2", "area_percent_of_strongest": "<1", "kinetic_energy_and_motion": "O 98%"}, {"frequency_cm-1": 286, "symmetry": "A1", "area_percent_of_strongest": 100, "kinetic_energy_and_motion": "O 79%, Ti 20%"}, {"frequency_cm-1": 294, "symmetry": "B2", "area_percent_of_strongest": 20, "kinetic_energy_and_motion": "O 86%"}, {"frequency_cm-1": 308, "symmetry": "B1", "area_percent_of_strongest": 2, "kinetic_energy_and_motion": "O 100%"}, {"frequency_cm-1": 318, "symmetry": "A1", "area_percent_of_strongest": 2, "kinetic_energy_and_motion": "O 100%"}, {"frequency_cm-1": 319, "symmetry": "B2", "area_percent_of_strongest": 13, "kinetic_energy_and_motion": "Ti 50%, O 48%; stretches Ti–O"}, {"frequency_cm-1": 321, "symmetry": "A2", "area_percent_of_strongest": 5, "kinetic_energy_and_motion": "O 100%"}, {"frequency_cm-1": 339, "symmetry": "B1", "area_percent_of_strongest": 1, "kinetic_energy_and_motion": "O 100%"}, {"frequency_cm-1": 459, "symmetry": "A1", "area_percent_of_strongest": 4, "kinetic_energy_and_motion": "O 95%"}, {"frequency_cm-1": 462, "symmetry": "B2", "area_percent_of_strongest": "<1", "kinetic_energy_and_motion": "O 92%"}, {"frequency_cm-1": 462, "symmetry": "A2", "area_percent_of_strongest": "<1", "kinetic_energy_and_motion": "O 99%; stretches Ti–O"}, {"frequency_cm-1": 477, "symmetry": "B1", "area_percent_of_strongest": 7, "kinetic_energy_and_motion": "O 99%; stretches Ti–O"}, {"frequency_cm-1": 493, "symmetry": "B2", "area_percent_of_strongest": 2, "kinetic_energy_and_motion": "O 100%; stretches Ti–O"}, {"frequency_cm-1": 514, "symmetry": "A1", "area_percent_of_strongest": 63, "kinetic_energy_and_motion": "O 95%; stretches Ti–O"}, {"frequency_cm-1": 600, "symmetry": "A1", "area_percent_of_strongest": 17, "kinetic_energy_and_motion": "O 68%, Ti 32%; stretches Ti–O"}, {"frequency_cm-1": 616, "symmetry": "B2", "area_percent_of_strongest": 2, "kinetic_energy_and_motion": "O 99%; stretches Ti–O"}], "optical_modes_by_where_symmetry_allows_them": {"Raman": "6A2", "Raman and infrared": "10A1 + 7B1 + 10B2"}, "mean_electronic_permittivity": 4.88}, "structure": {"cell": {"a": 5.697, "b": 21.234, "c": 5.714}, "sites": [["Ba", "4a", 0, 0, 0], ["Ba", "8c", 0, 0.1835, 0.0014], ["Ti", "8c", 0, 0.095, 0.4882], ["O", "4a", 0, 0, 0.5147], ["O", "8c", 0, 0.1861, 0.5142], ["O", "16e", 0.245, 0.0945, 0.2659]], "relaxed_in": "r²SCAN", "starting_structure": "a calculated one from the Materials Project"}, "ground_state": {"method": "r²SCAN", "program": "dft", "energy_above_hull_meV_per_atom": 5, "magnetic_order": "none"}, "notes_on_the_results": {"notes": ["The line at 230 cm⁻¹ is 66% as strong as the strongest, so the calculation's error could make them change places.", "In the vibration at 286 cm⁻¹, with the largest move of an atom taken as 0.1 Å, the first-order changes of length include −0.07 to +0.08 Å for Ti–O (1.89 to 2.15 Å long, and changing most at 2.15) and −0.07 to +0.07 Å for Ba–O (2.74 to 2.94 Å long, and changing most at 2.74).", "For the three strongest lines, the sites with at least 15% of the kinetic energy are: O3 (62%), Ti (20%) and O2 (16%) in the A1 line at 286 cm⁻¹; Ti (58%) and O3 (24%) in the A1 line at 230 cm⁻¹; O3 (83%) in the A1 line at 514 cm⁻¹. An element's sites are numbered in the structure's order.", "With a least direct gap of only 2.95 eV in r²SCAN, the Raman strengths are rough, and in our test a gap of 1.2 eV gave ZnO the wrong strongest line. They grow fast as a gap narrows, so any error in the gap shows in them, and a laser of 2.33 eV that is near the real gap, or above it, gives other strengths, by resonance.", "Polar modes are given at their transverse frequencies, with only the Raman area that is scattered within about 15 cm⁻¹ of those. Their longitudinal and oblique waves scatter at other frequencies, up to 657 cm⁻¹, and are left out of the lines, the total and the shares.", "A separate calculation of its harmonic spectrum, by frozen waves, found no imaginary mode at its own wavevectors."]}, "run_times": {"this_property": ["r²SCAN DFPT Γ-point phonons, permittivity and Born charges with their ground state (12 atoms, 96 k-points, further k-points of its own for the field's response): 36 s on 16 vCPUs (AMD EPYC).", "r²SCAN DFPT Raman tensors and χ⁽²⁾ with their ground state (12 atoms, 64 k-points, further k-points of its own for the field's response): 1.7 min on 16 vCPUs (AMD EPYC).", "Together these used 37 vCPU-minutes."]}}